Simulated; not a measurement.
{"formula": "La2Pd4CuAs3", "space_group": "P-4m2", "property": "Bader charges", "method": {"name": "r²SCAN, with Bader's analysis of the density", "program": "our DFT code", "known_error": "In our tests on over 100 crystals, our DFT code's and VASP's mean charges of an element differed by 0.01 e in the median, and by about 0.3 e at most, in perchlorates, where our DFT code's match a calculation with all the electrons."}, "notes": ["Sites are numbered by element in the order of the structure's list, and are given only where an element's atoms differ by 0.05 e or more.", "A Bader charge is not an oxidation state: in a salt it's usually smaller, and in an alloy it also counts how the atoms share the space.", "Our own script averages the atoms' charges, and gives any maximum of the density on a bond between two like atoms of a non-metal or metalloid to those atoms.", "Electrons between the atoms, as in an electride, count as an atom's unless the density has a maximum there."], "structure": {"cell": {"a": 4.375, "c": 10.013}, "sites": [["La", "2g", 0, 0.5, 0.2481], ["Pd", "1a", 0, 0, 0], ["Pd", "1b", 0.5, 0.5, 0], ["Pd", "2g", 0, 0.5, 0.6176], ["Cu", "1c", 0.5, 0.5, 0.5], ["As", "1d", 0, 0, 0.5], ["As", "2g", 0, 0.5, 0.8637]], "relaxed_in": "r²SCAN", "starting_structure": "a calculated one from the Alexandria database"}, "values": {"mean_charges_e": {"La": 1.64, "Pd": -0.48, "Cu": 0.03, "As": -0.46}, "charges_of_unlike_sites_e": {"Pd1": -0.37, "Pd2": -0.36, "Pd3": -0.59, "As1": -0.4, "As2": -0.5}, "mean_basin_volumes_Å3": {"La": 21.5, "Pd": 18.9, "Cu": 14.1, "As": 19.6}}, "ground_state": {"method": "r²SCAN", "program": "our DFT code", "energy_above_hull_meV_per_atom": 40, "magnetic_order": "none"}, "run_times": {"this_property": ["Our DFT code, r²SCAN single point with Bader charges (10 atoms, 486 k-points): 52 s on 4 vCPUs (AMD EPYC)."]}}